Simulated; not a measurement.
{"formula": "K2OsCOBr5", "space_group": "Pnma", "property": "band gap and magnetic moments under pressure", "method": {"name": "r²SCAN+rVV10, from cells of slightly less and more volume with the shape and atoms relaxed, at 0 K", "program": "dft", "known_error": "In our tests of r²SCAN on nine mostly stiff crystals without moments, the gap's dE/d ln V was on average 1.0 eV from the measured one and its dE/dP 7 meV per GPa, though a soft crystal's error per GPa can be many times that, and those tests say nothing of a magnet's slopes."}, "notes": ["The slopes leave out spin–orbit coupling, which can change them.", "The remaining notes are on the crystal's structure and ground state.", "A measured crystal that otherwise matches it is reported with a distortion to a lower symmetry, which the calculated one lacks.", "Without a U, the gap in r²SCAN+rVV10 of a compound with moments on an open d shell can be several times too narrow.", "With spin–orbit coupling a gap in r²SCAN+rVV10 is usually too narrow, so it needn't be nearer the real one than the gap without.", "The magnetic orders were compared without spin–orbit coupling, which is strong on Os, and can change which is lowest.", "r²SCAN+rVV10 can choose the wrong magnetic order, or give one to a crystal that really has none."], "caution": "The crystal's structure or ground state is in some doubt; see the notes after the results.", "structure": {"cell": {"a": 13.989, "b": 10.606, "c": 7.234}, "sites": [["K", "8d", 0.1423, 0.001, 0.1715], ["Os", "4c", 0.1135, 0.25, 0.6854], ["C", "4c", 0.0185, 0.25, 0.513], ["O", "4c", 0.4637, 0.25, 0.1063], ["Br", "4c", 0.0041, 0.25, 0.9623], ["Br", "4c", 0.2322, 0.25, 0.4251], ["Br", "4c", 0.2586, 0.25, 0.9112], ["Br", "8d", 0.1141, 0.014, 0.6941]], "relaxed_in": "r²SCAN+rVV10", "starting_structure": "a measured one from the Crystallography Open Database"}, "values": {"gap_slope_with_pressure_meV_per_GPa": -77.2, "gap_slope_with_log_volume_eV": 1.3, "least_direct_gap_slope_with_log_volume_eV": 1.3, "log_moment_slope_with_log_volume": 0.06, "hydrostatic_bulk_modulus_GPa": 16.9}, "ground_state": {"method": "r²SCAN+rVV10", "program": "dft", "energy_above_hull_meV_per_atom": 0, "band_gap_eV": 0.98, "band_gap_with_spin_orbit_eV": 0.83, "magnetic_order": "antiferromagnetic"}, "notes_on_the_results": {"notes": ["With 2% less and more volume (steps of 0.02 in ln V), and the shape and atoms relaxed, in the same magnetic order, the pressure changes by +0.36 and −0.31 GPa, which is a bulk modulus of 16.9 GPa. Each 1% of volume changes a by 0.54%, b by 0.13% and c by 0.33%.", "The r²SCAN+rVV10 gap changes by −26 meV when squeezed and by +26 meV when stretched, so dE/d ln V is 1.30 eV and dE/dP is −77.2 meV per GPa.", "The gap stays direct, so the least direct gap has nearly the same slope.", "The integral of the spin density's size, which is 0.12 μB per atom, changes by −0.11% when squeezed and by +0.11% when stretched, so d ln m/d ln V is 0.06.", "The remaining notes are on the crystal's structure and ground state.", "The crystal's relaxation began in space group Pna2_1 with 40 atoms in the primitive cell, and ended within 0.03 Å of the higher symmetry of space group Pnma.", "The ground state's band edges weren't searched for again with spin–orbit coupling, so its gap with that may be too wide."]}, "run_times": {"this_property": ["r²SCAN+rVV10 relaxation in a fixed cell, 6 runs (40 atoms, 54 k-points, spin-polarised): from 3.1 min (1 step) to 7.4 min (6 steps) on 16 vCPUs (Intel Xeon), summing to 33 min.", "r²SCAN+rVV10 single point with band energies, 3 runs (40 atoms, 54 k-points, spin-polarised): from 2.6 min to 3.8 min (both of those: bands at 23 k-points) on 16 vCPUs (Intel Xeon), summing to 9.0 min.", "Together these used 11 vCPU-hours."]}}